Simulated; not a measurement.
{"what": "Modifying a surface, as before an etch: N replaced by 3 F, on GaN(10-10), with one F on each top Ga and one H on each top N", "coverage": "1 exchange in the cell, which is 1.0 per nm², or 1/6 for each (1×1) cell of the unreconstructed face", "series": "The coverage changes, through 1, 2, 3, 4 and 6 in the cell.", "method": "Plane-wave PAW DFT in our DFT code, with a smooth cutoff centred on 570 eV, a Γ-centred 2×2 mesh, a dipole correction, and Gaussian smearing of 0.02 eV, extrapolated to zero. Slabs and gases were relaxed in r²SCAN+rVV10. RPBE, rev-vdW-DF2 and HSE06 are single points on the r²SCAN+rVV10 structures and lattice, and of those only rev-vdW-DF2 has dispersion. The cell keeps the untreated lattice, so a modified layer can be strained. Energies have no zero-point, thermal or spin–orbit terms, and none is a barrier. Each slab's energy had a search for lower electronic states, spin-polarised ones included (a lighter one in HSE06). Each gas is the lowest of a few shapes, in each functional's own lowest spin, which needn't be the measured ground state.", "starting_surface": "Ga₄₈F₁₂H₁₂N₄₈, over 98.6 Å². The slab was cut from the bulk crystal, with 4 bilayers and the same ending on its back. That and the lowest 2 bilayers are held. The best arrangements from annealing with the learned potential PET-MAD-S were at most 0.01 eV lower in DFT.", "search": "Basin hopping with short anneals, on the learned potentials PET-MAD-XS and PET-MAD-S (1.6), which have no spin, tried 4,789 structures, with the added atoms on the surface, in its bonds and beneath it. The lowest structures on like materials and at a neighbouring coverage (after a further search) were also tried here, first on a learned potential. The surface's own atoms could move, but none was added or lost beyond the exchange, which fixes only the net composition. A structure didn't count if a molecule had come off, if two like added atoms had bonded, if one lay among the held atoms, or if it stood over 6 Å above the starting top. DFT calculated 16 of them and relaxed 6, with PET-MAD-S choosing the optimiser's steps. The lowest in this cell needn't be the real surface's form, nor one that it can reach.", "known_errors": "This surface's values haven't been checked against measurements. On elemental metals, r²SCAN+rVV10 overbound 14 measured adatoms by a mean 12% of their bonds (0.41 eV), and RPBE erred by 5%. Against nine measured enthalpies of reactions among main-group gases, the bare electronic energies were off by a mean 2% (0.16 eV) in r²SCAN+rVV10, 8% in RPBE, 5% in rev-vdW-DF2 and 2% in HSE06. Against four of tungsten's fluorides, which also lack spin–orbit coupling, r²SCAN+rVV10 overbound by a mean 7% (0.9 eV). Removal energies haven't been checked against measurements, and aren't etch rates. They can jump by several eV between coverages, with how well the hole heals. Of about 1,600 whose remaining atoms another calculation also reached, a fifth were over 10% lower with the rest in its lowest known form. RPBE's removal energies can be far below the others'. In one test each on Si, TiN and HfO₂, relaxing the slabs in RPBE at its own volume raised them by 1, 5 and 19% (up to 0.65 eV), which closed under a fifth of that difference. A second search, twice as hard and from another seed, ended over 0.05 eV a cell above or below the first in 3 of 78 plain overlayers, and in 33 of 76 rebuilt layers. Those 33 differed by a median 3% of the mean reaction energy (0.04 eV), and four by over 10%. On the same structures and one k-point, VASP differed from our DFT code by a mean 0.7% in both 173 reaction energies (0.01 eV) and 100 removal energies (0.03 eV). Lower structures can still have been missed. A rebuilt layer's shift of levels depends on the structure that its search ended in, which all the methods share. In 76 such layers a second search moved it by a mean 22% (0.24 eV) in r²SCAN+rVV10, and by up to 2 eV, with a change of sign. It moved 78 plain overlayers' shifts by a mean 4%, and seven of those by 0.05 to 0.5 eV.", "lowest_structure_in_r²SCAN+rVV10": "Back bonds broken in the cell, besides those of the atoms that were exchanged: 2. Added atoms that lie beneath a neighbour: 0. Atoms other than H, N, O, S and halogens that lie over 1.2 Å from the starting places that they best match: 1 Ga (up to 5.5 Å; 1 lifted by over 1.5 Å, and at most 2.6).", "reaction_energies_eV (negative is downhill)": [{"reaction": "N(surface) + 3 HF(g) → 3 F(surface) + NH₃(g)", "mean_from_the_starting_surface": {"r²SCAN+rVV10": -1.01, "RPBE": -0.3, "rev-vdW-DF2": -0.59, "HSE06": -0.54}, "methods_on_its_sign": "they agree"}, {"reaction": "N(surface) + 3/2 F₂(g) → 3 F(surface) + 1/2 N₂(g)", "mean_from_the_starting_surface": {"r²SCAN+rVV10": -8.45, "RPBE": -7.59, "rev-vdW-DF2": -7.88, "HSE06": -8.16}, "methods_on_its_sign": "they agree"}], "taking_off_an_atom": {"about": "The energy to take one atom of the surface into the gas, alone or with ligands from within 5 Å. PET-MAD-S ranked up to 12 unlike atoms that have enough within that reach, mostly with only their own and the nearest others, and DFT relaxed what the easiest of those left behind. That had no further search, so each value is an upper bound on its reaction's energy in this cell. A lone atom was taken from a modified site. Bonds and moves are net changes, since a like atom can drop into the hole. Only these products were tried.", "from_this_surface": [{"leaves_as": "GaF₃(g)", "its_unpaired_electrons_in_r²SCAN+rVV10": 0, "energy_eV": {"r²SCAN+rVV10": 1.96, "RPBE": 0.39, "rev-vdW-DF2": 1.42, "HSE06": 1.21}, "methods_on_the_sign": "they agree", "bonds_cut": {"Ga–F": 2}, "its_ligands": "It had 3 of its 3 ligands already.", "atoms_tried": 4, "largest_move_of_the_rest_Å": 0.22}]}, "the_modified_layer": {"about": "All in r²SCAN+rVV10, as means over each group. For the surface's own atoms, two numbers are the values before and after the modification. Bonds are judged by distance. A back bond joins two of the starting surface's atoms, other than H and terminal groups, and counts as broken once it's 25% longer or another atom has gone into it. ICOHP (more negative for a stronger covalent bond, and not a bond energy) and the bond order ICOBI come from our DFT code's own, still provisional projection, and compare only between bonds of the same elements. Bader's charges are left out where their basins are in doubt. Löwdin's depend on the projection, and show only trends. The starting surface already has atoms like the added ones, so which count as added, here and in the structure, goes only by matching their places, and differs from the net change. That also counts any contact that has only slipped across our limit for a bond, with hardly a move.", "added_atoms": [{"atoms": "2 F, bonded to 1 Ga", "height_over_those_Å": 0.63, "Bader_charge_e": -0.73, "Löwdin_charge_e": -0.5, "F–Ga": {"length_Å": 1.754, "range_Å": [1.72, 1.79], "ICOHP_eV": -6.85, "ICOBI": 0.66}}, {"atoms": "1 F, bonded to 2 Ga", "height_over_those_Å": 0.76, "Bader_charge_e": -0.77, "Löwdin_charge_e": -0.42, "F–Ga": {"length_Å": 1.915, "ICOHP_eV": -4.62, "ICOBI": 0.4}}], "net_change_in_the_count_of_F_atoms, by_their_bonds_to_atoms_other_than_H": {"F with 2": 3}, "lowest_and_highest_added_atom_over_the_starting_top_Å": [-1.79, 2.7], "mean_distance_to_the_nearest_like_added_atom_Å": {"F": 3.73}, "the_surface's_atoms": [{"atoms": "2 Ga, bonded to 1 F of the added atoms", "rise_Å": -0.07, "Bader_charge_e": [1.69, 1.76], "change_of_Löwdin_charge_e": 0.1, "back_bonds_an_atom": {"before": 4.0, "kept": 3.0, "lost_in_the_exchange": 1.0}, "kept_back_bonds": {"to": "N", "length_Å": [1.94, 1.903], "ICOHP_eV": [-5.69, -6.12], "ICOBI": [0.67, 0.716]}}, {"atoms": "1 lifted Ga, bonded to 2 F of the added atoms", "rise_Å": 2.6, "Bader_charge_e": [1.8, 2.14], "change_of_Löwdin_charge_e": 0.4, "back_bonds_an_atom": {"before": 3.0, "kept": 0.0, "broken": 2.0, "lost_in_the_exchange": 1.0}}], "broken_back_bonds_in_the_cell": 2}, "levels_eV": {"about": "The edges are the highest filled and lowest empty levels on the mesh, from the vacuum over the top face. The whole slab's are often states of its untreated back, so the upper half's take only levels with a third or more of their weight above about the starting slab's middle, and can jump by 1 eV or more as a level crosses that share. They are a thin slab's, which may be surface states, and aren't the bulk's ionisation energy or electron affinity.", "edges": {"r²SCAN+rVV10": {"before": {"whole_slab": [-8.07, -5.13], "upper_half": [-8.07, -5.13]}, "after": {"whole_slab": [-8.02, -5.47], "upper_half": [-8.02, -5.47]}}, "HSE06": {"before": {"whole_slab": [-8.68, -4.83], "upper_half": [-8.68, -4.83]}, "after": {"whole_slab": [-8.65, -5.17], "upper_half": [-8.65, -5.17]}}}, "rise_of_the_vacuum_level_over_the_held_atoms'_potential": {"r²SCAN+rVV10": 0.33, "RPBE": 0.33, "rev-vdW-DF2": 0.33, "HSE06": 0.33}}, "other_structures": {"others_that_r²SCAN+rVV10_relaxed_to_within_0.01_to_0.2_eV_a_cell": 0, "some_with_other_sites_or_bonds (which needn't be the next lowest)": [{"r²SCAN+rVV10_energy_above_this_one_eV_a_cell": 0.39, "added_atoms": "3 F bonded to 2 Ga. Broken bonds of the surface's own: 0."}]}, "structure": {"about": "Relaxed in r²SCAN+rVV10, in Cartesian Å, and without its 72 deepest atoms.", "cell": [[10.845, 0.0, 0.0], [-4.937, 9.095, 0.0], [0.0, 0.0, 32.0]], "added": ["F 9.87 1.76 17.04", "F 5.91 9.08 14.92", "F 4.40 1.82 12.55"], "others": ["Ga -0.82 1.52 15.34", "F -1.54 2.97 14.48", "F 8.44 0.70 14.42", "F 3.24 4.02 14.40", "F 0.77 2.36 14.39", "F -1.79 6.93 14.33", "F 6.16 5.34 14.31", "H 4.75 8.01 13.69", "H 1.89 6.51 13.69", "H 1.55 0.43 13.69", "H 7.10 3.53 13.67", "H -0.94 5.08 13.66", "Ga 0.13 3.06 12.79", "Ga -2.28 7.55 12.75", "Ga 2.97 4.53 12.75", "Ga 5.76 6.03 12.74", "Ga 8.15 1.47 12.73", "N 1.75 0.16 12.72", "N 2.05 6.24 12.72", "N 7.26 3.19 12.72", "N 4.84 7.71 12.72", "N -0.74 4.77 12.70", "H 0.00 8.46 12.23", "N -0.92 1.71 11.89", "Ga 5.89 9.08 11.88", "Ga 8.37 4.55 11.86", "Ga 3.08 7.65 11.86", "N 1.83 3.24 11.84", "Ga 0.35 6.09 11.83", "N -3.38 6.26 11.82", "N 4.65 4.73 11.81", "N 7.15 0.20 11.81", "Ga 2.67 1.53 11.79", "N -0.62 7.76 11.78", "Ga 5.61 3.09 11.78", "Ga 6.82 0.74 10.04", "N 8.68 3.98 10.03", "N 6.21 8.54 10.03", "Ga 9.61 2.25 10.02", "N 3.42 7.02 10.02", "N 0.63 5.51 10.01", "N 3.09 0.96 10.01", "N 5.88 2.47 10.00", "Ga -3.70 6.82 10.00", "Ga 1.55 3.80 9.99", "Ga 4.34 5.32 9.98", "Ga -0.90 8.35 9.96"]}, "run_times": ["r²SCAN+rVV10 relaxation of the starting surface in our DFT code, with other functionals' single points (120 atoms): 1,355 s on 16 vCPUs (Intel Xeon).", "r²SCAN+rVV10 relaxations of a gas in our DFT code, with other functionals' single points, 5 runs (2 to 4 atoms): 56 to 1,851 s each on 8 vCPUs (AMD EPYC, Intel Xeon).", "relaxations with the treatment undone, on the learned potential PET-MAD-S (1.6): 104 s on 16 vCPUs (AMD EPYC 9755).", "HSE06 single points in our DFT code, from r²SCAN+rVV10's states, 2 runs (120 to 122 atoms): 38 to 103 s each on one H100.", "basin hopping on the learned potentials PET-MAD-XS and PET-MAD-S (1.6), 3 runs (122 atoms): 1,228 to 1,365 s each on 16 vCPUs (AMD EPYC, Intel Xeon).", "r²SCAN+rVV10 relaxations of a coverage's candidates in our DFT code, with other functionals' single points (122 atoms): 2,072 s on 16 vCPUs (AMD EPYC).", "relaxations with a learned potential, and not DFT, 2 runs (122 atoms): 1 to 2 s each on one shared H100.", "r²SCAN+rVV10 relaxations of the surfaces that products leave behind, in our DFT code, with other functionals' single points (118 atoms): 728 s on 16 vCPUs (AMD EPYC 9755)."]}